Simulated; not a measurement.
{"formula": "TiV2N", "space_group": "P4/nmm", "property": "electric field gradients and quadrupole couplings", "method": {"name": "r²SCAN", "program": "dft", "known_error": "In our tests on 74 crystals, none a known magnet or with a U, 83 quadrupole couplings lay typically 10% from the measured ones, but small ones can be far off, and in four salts with nearly degenerate d orbitals Fe's Mössbauer splittings were mostly 1.6 to 3 times too large."}, "notes": ["The gradients are for atoms at rest. Vzz is the tensor's principal value of largest size. A coupling is the size of eQVzz/h, for the isotope's tabulated quadrupole moment Q (Stone, IAEA, INDC(NDS)-0833, 2021). A site's number counts its element's sites in the structure's order.", "The gradients are those of the magnetic state, whose order, uneven filling of the orbitals or slight distortion can give a site a gradient or an asymmetry that the structure's symmetry forbids. Where it makes a site's atoms differ, the largest is given. An NQR line leaves out the hyperfine field of that order, which would split it.", "The remaining notes are on the crystal's structure and ground state.", "r²SCAN can give a metal moments that are too large, or that the real one lacks, and can choose the wrong order."], "caution": "Some of these results are doubtful; see the notes after them.", "structure": {"origin_choice": 2, "cell": {"a": 3.015, "c": 10.33}, "sites": [["Ti", "2c", 0.25, 0.25, 0.0977], ["V", "2c", 0.25, 0.25, 0.4285], ["V", "2c", 0.25, 0.25, 0.708], ["N", "2c", 0.25, 0.25, 0.8987]], "relaxed_in": "r²SCAN", "starting_structure": "a calculated one from the Alexandria database"}, "values": {"sites": {"Ti": {"Vzz_1e21_V_per_m2": -1.66, "asymmetry": 0.51, "isotope": "49Ti", "quadrupole_coupling_size_MHz": 9.94, "highest_NQR_line_MHz": 2.07}, "V1": {"Vzz_1e21_V_per_m2": 2.4, "asymmetry": 0.34, "Vzz_axis": "along c", "isotope": "51V", "quadrupole_coupling_size_MHz": 3.02, "highest_NQR_line_MHz": 0.639}, "V2": {"Vzz_1e21_V_per_m2": -5.11, "asymmetry": 0.12, "Vzz_axis": "along c (towards a neighbouring N)", "isotope": "51V", "quadrupole_coupling_size_MHz": 6.42, "highest_NQR_line_MHz": 1.37}, "N": {"Vzz_1e21_V_per_m2": -1.08, "asymmetry": 0.24, "isotope": "14N", "quadrupole_coupling_size_MHz": 0.532, "highest_NQR_line_MHz": 0.431}}}, "ground_state": {"method": "r²SCAN", "program": "dft", "energy_above_hull_meV_per_atom": 5, "magnetic_order": "antiferromagnetic"}, "notes_on_the_results": {"notes": ["By Löwdin's projections, V1's d orbitals hold 4.01 electrons, and dxy + dx²−y² − (dxz + dyz)/2 − dz² is +0.09, with z along the axis of Vzz; V2's d orbitals hold 3.91 electrons, and dxy + dx²−y² − (dxz + dyz)/2 − dz² is +0.05, with z along the axis of Vzz. These counts move charge from anions to cations, so they compare only between sites with like neighbours, and to about 0.03 electron. A positive imbalance makes Vzz more positive, but uneven p orbitals, which aren't counted, often outweigh it.", "At Ti and N, a coarser mesh of k-points may change the gradient by up to a quarter, or by 0.04 × 10²¹ V/m² where it is small.", "The remaining notes are on the crystal's structure and ground state.", "In its magnetic order, a distortion strains the crystal by up to 0.3%, which is averaged out in the structure that is given."]}, "run_times": {"this_property": ["r²SCAN single point with electric field gradients, 2 runs (16 atoms, spin-polarised): 42 s (486 k-points) and 60 s (968 k-points) on 16 vCPUs (AMD EPYC).", "r²SCAN single point (16 atoms, 486 k-points, spin-polarised): 47 s on 16 vCPUs (AMD EPYC).", "Together these used 40 vCPU-minutes."]}}